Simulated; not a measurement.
{"formula": "Pt12CuZn3", "space_group": "P4/mmm", "property": "Bader charges", "method": {"name": "r²SCAN, with Bader's analysis of the density", "program": "our DFT code", "known_error": "In our tests on over 100 crystals, our DFT code's and VASP's mean charges of an element differed by 0.01 e in the median, and by about 0.3 e at most, in perchlorates, where our DFT code's match a calculation with all the electrons."}, "notes": ["Sites are numbered by element in the order of the structure's list, and are given only where an element's atoms differ by 0.05 e or more.", "A Bader charge is not an oxidation state: in a salt it's usually smaller, and in an alloy it also counts how the atoms share the space.", "Our own script averages the atoms' charges, and gives any maximum of the density on a bond between two like atoms of a non-metal or metalloid to those atoms.", "Electrons between the atoms, as in an electride, count as an atom's unless the density has a maximum there.", "The values leave out spin–orbit coupling."], "structure": {"cell": {"a": 3.892, "c": 15.524}, "sites": [["Pt", "1a", 0, 0, 0], ["Pt", "1b", 0, 0, 0.5], ["Pt", "2g", 0, 0, 0.2488], ["Pt", "4i", 0, 0.5, 0.1237], ["Pt", "4i", 0, 0.5, 0.3745], ["Cu", "1c", 0.5, 0.5, 0], ["Zn", "1d", 0.5, 0.5, 0.5], ["Zn", "2h", 0.5, 0.5, 0.2494]], "relaxed_in": "r²SCAN", "starting_structure": "a calculated one from the Alexandria database"}, "values": {"mean_charges_e": {"Pt": -0.25, "Cu": 0.52, "Zn": 0.82}, "charges_of_unlike_sites_e": {"Pt1": -0.18, "Pt2": -0.27, "Pt3": -0.27, "Pt4": -0.22, "Pt5": -0.27}, "mean_basin_volumes_Å3": {"Pt": 16.4, "Cu": 9.9, "Zn": 9.7}}, "ground_state": {"method": "r²SCAN", "program": "our DFT code", "energy_above_hull_meV_per_atom": 0, "magnetic_order": "none"}, "run_times": {"this_property": ["Our DFT code, r²SCAN single point with Bader charges (16 atoms, 864 k-points): 30 s on 16 vCPUs (Intel Xeon)."]}}